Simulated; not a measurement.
{"formula": "RuBi4Cl2", "space_group": "I4/m", "property": "spin–orbit splittings at the band edges", "method": {"name": "r²SCAN with spin–orbit coupling", "program": "dft", "known_error": "In our tests on 11 semiconductors with no atom heavier than tellurium, r²SCAN's split-off energies were typically 5% under the measured ones (in Carrier and Wei, arXiv:cond-mat/0403409), while its gaps are usually too narrow, and its spin splittings have had only one test against measurement (Sakano et al., arXiv:1205.3005)."}, "notes": ["The bands, and so the gap, were made self-consistent with spin–orbit coupling, with no atom moved.", "The crystal has an inversion, which with time reversal keeps every level twofold, so no band's spins are split.", "Coordinates of k are in the reciprocal axes of the conventional cell.", "The remaining notes are on the crystal's structure and ground state.", "The ground state's two gaps alone don't show whether spin–orbit coupling has inverted the bands.", "Without spin–orbit coupling, the gap in r²SCAN+rVV10 of a compound of Pb, Bi or Po can be far wider than the real one, as it is in PbTe and Bi₂Te₃."], "caution": "Some of these results are doubtful; see the notes after them.", "values": {"r²SCAN_gap_without_the_coupling_eV": 0.69, "r²SCAN_gap_with_the_coupling_eV": 0.75, "valence_top_at": "near k = (0.39, 0.42, 0.18)", "conduction_bottom_at": "zone-boundary point k = (0.5, 0.5, 0)", "valence_spin_splitting_meV": 0, "valence_spin_splitting_coefficient_α_eV_Å": 0, "conduction_spin_splitting_meV": 0, "conduction_spin_splitting_coefficient_α_eV_Å": 0}, "structure": {"cell": {"a": 11.086, "c": 6.759}, "sites": [["Ru", "4e", 0, 0, 0.209], ["Bi", "8h", 0.1133, 0.1821, 0], ["Bi", "8h", 0.3116, 0.4604, 0], ["Cl", "8h", 0.0803, 0.6519, 0]], "relaxed_in": "r²SCAN+rVV10", "starting_structure": "a calculated one, made by putting other elements into a structure from the Materials Project or the Crystallography Open Database and relaxing it with the learned potential PET-OMat"}, "ground_state": {"method": "r²SCAN+rVV10", "program": "dft", "energy_above_hull_meV_per_atom": 6, "magnetic_order": "none"}, "notes_on_the_results": {"notes": ["In so narrow a gap the coupling may have inverted the bands, which this calculation doesn't check.", "Without the coupling, neither edge is a threefold level that lies clear of the other bands, so no split-off energy is given.", "The remaining notes are on the crystal's structure and ground state.", "The crystal's relaxation moved far from the starting structure.", "The crystal's strongest bonds, judged by their lengths, formed chains before its relaxation, and now form a three-dimensional network.", "The crystal lies 6 meV per atom above another structure of this formula, one built by analogy with a form of RuBi₄I₂, in space group P-1."]}, "run_times": {"this_property": ["r²SCAN single point, 2 runs (14 atoms): 7 s (24 k-points) and 16 s (96 k-points) on 4 vCPUs.", "r²SCAN single point with band energies (14 atoms, 48 k-points, bands at 62 k-points): 14 s on 16 vCPUs (Intel Xeon).", "r²SCAN single point with band energies (14 atoms, 48 k-points, bands at 8 k-points): 15 s on 4 vCPUs (Intel Xeon).", "r²SCAN+SOC single point with band energies (14 atoms, 45 k-points, with a search for the band edges over many further k-points): 30 s on 16 vCPUs (Intel Xeon).", "Together these used 14 vCPU-minutes."]}}